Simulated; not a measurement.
{"formula": "TaMnFeGa", "space_group": "F-43m", "property": "magnetic moments under pressure", "method": {"name": "r²SCAN, from cells of slightly less and more volume with the shape and atoms relaxed, at 0 K", "program": "dft", "known_error": "In our tests of r²SCAN on three strongly magnetic metals, the net moment's fall with pressure was within 12% of the measured one in two of them, but three times too small in YFe₂, and in 29 crystals whose d ln m/d ln V was 1 or more, another meta-GGA found no magnetic order in half, and typically differed by a factor of two in the rest."}, "notes": ["The values leave out spin–orbit coupling.", "The remaining notes are on the crystal's structure and ground state.", "r²SCAN puts the magnetic metals Cr, Fe and Co too low in energy beside many of their compounds, so one that has been made can seem unstable, most of all where that element is among its competing phases.", "r²SCAN can give a metal moments that are too large, or that the real one lacks, and can choose the wrong order."], "values": {"log_moment_slope_with_log_volume": 0.99, "hydrostatic_bulk_modulus_GPa": 154}, "structure": {"cell": {"a": 6.1}, "sites": [["Ta", "4a", 0, 0, 0], ["Mn", "4c", 0.25, 0.25, 0.25], ["Fe", "4d", 0.75, 0.75, 0.75], ["Ga", "4b", 0.5, 0.5, 0.5]], "relaxed_in": "r²SCAN", "starting_structure": "a calculated one from the Open Quantum Materials Database"}, "ground_state": {"method": "r²SCAN", "program": "dft", "energy_above_hull_meV_per_atom": 107, "magnetic_order": "ferrimagnetic"}, "notes_on_the_results": {"notes": ["With 2% less and more volume (steps of 0.02 in ln V), and the shape and atoms relaxed, in the same magnetic order, the pressure changes by +3.22 and −2.96 GPa, which is a bulk modulus of 154 GPa.", "The integral of the spin density's size, which is 1.77 μB per atom, changes by −2.01% when squeezed and by +1.97% when stretched, so d ln m/d ln V is 0.99. The net moment changes by −0.046 and +0.037 μB per formula unit."]}, "run_times": {"this_property": ["r²SCAN relaxation in a fixed cell, 3 runs (4 atoms, 16×16×16 k-mesh, spin-polarised, 1 step): 12 to 18 s each on 16 vCPUs (Intel Xeon), summing to 44 s."]}}